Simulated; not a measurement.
{"formula": "LiDyO2", "space_group": "Pnma", "property": "orbital make-up of the electronic states", "method": {"name": "r²SCAN, with Löwdin's projections of the states", "program": "our DFT code", "known_error": "In our tests on 61 crystals, our DFT code and VASP agreed within 0.05 eV on a centre and 1 point on a share nine times in ten, but another choice of orbitals often changes a share by 10 to 60% of itself, and typically moves a centre by 0.1 eV, or by 0.3 for an early metal's d and 0.7 for a metal's p."}, "notes": ["Our DFT code projects the states on free atoms' orbitals, made orthogonal by Löwdin's method, and our own script averages over energy, so counts and shares are approximate.", "A shell's centre is the mean energy of the middle 80% of its filled states, over all its element's atoms, and its marks are the means around their 10% and 90% points. Its count includes its share of the bonds, so a formally empty shell has one too.", "What a shell has below the lowest energy that is counted, as in the 2s bands of N, O and F, is left out, so its count can be short.", "Energies are from the valence-band top, and states are counted down to −12 eV. A shell may have gaps between its marks, so its centre is a mean and needn't be a level. Weight in a distant band can pull a mark far out, and the centre too.", "The shares of the highest filled and the lowest empty state are means over any states that are degenerate with them. Those within 0.3 eV can differ, since a flatter band nearby can outweigh that state.", "The rest of the states lies in shells that aren't named, such as most elements' outer s, or in no orbital, as between the atoms. Most metals' empty p shells aren't projected on, so their neighbours' counts and shares take in part of that weight.", "The d shell of Dy is wide enough to take in part of the neighbours' states, so its weight in the filled states can be too high.", "The remaining notes are on the crystal's structure and ground state.", "Dy is calculated as trivalent, with its 4f electrons held in the core, so their moment and levels are left out. Its PAW file is pslibrary's, regenerated with an added f projector that was set by agreement with VASP.", "The gap in r²SCAN is usually too narrow, but the 4f levels that are left out, above all Pr's and Tb's, can really lie inside a wide gap, and make the real one narrower still."], "caution": "The crystal's structure or ground state is in some doubt; see the notes after the results.", "values": {"filled_shells": {"Dy 5d": {"electrons_per_atom": 1.3, "centre_eV": -1.88, "lower_mark_eV": -2.6, "upper_mark_eV": -0.9}, "O 2p": {"electrons_per_atom": 5.1, "centre_eV": -1.24, "lower_mark_eV": -2.4, "upper_mark_eV": -0.3}}, "shares_within_0.3_eV_of_the_valence_band_top_percent": {"O 2p": 95, "Dy 5d": 2, "the rest": 3}, "shares_within_0.3_eV_of_the_conduction_band_bottom_percent": {"Dy 5d": 62, "O 2p": 10, "the rest": 28}, "shares_of_the_highest_filled_state_percent": {"O 2p": 97, "the rest": 2}, "shares_of_the_lowest_empty_state_percent": {"Dy 5d": 69, "O 2p": 7, "the rest": 24}}, "structure": {"cell": {"a": 11.147, "b": 3.366, "c": 5.266}, "sites": [["Li", "4c", 0.0665, 0.25, 0.0962], ["Dy", "4c", 0.3597, 0.25, 0.0457], ["O", "4c", 0.0266, 0.25, 0.7421], ["O", "4c", 0.2049, 0.25, 0.3056]], "relaxed_in": "r²SCAN", "starting_structure": "a calculated one from the Materials Project"}, "ground_state": {"method": "r²SCAN", "program": "our DFT code", "energy_above_hull_meV_per_atom": 0, "magnetic_order_without_4f_moments": "none"}, "notes_on_the_results": {"notes": ["The remaining notes are on the crystal's structure and ground state.", "Learned potentials relaxed some other structures of this formula and put them higher, and DFT didn't calculate them, so one may still be lower."]}, "run_times": {"this_property": ["Our DFT code, r²SCAN single point with density of states (16 atoms, 120 k-points, 935-point k-mesh for the density of states): 15 s on 16 vCPUs (AMD EPYC)."]}}